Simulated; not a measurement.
{"formula": "EuNpO3", "space_group": "Pnma", "property": "Mössbauer parameters", "of": {"nucleus": "151Eu"}, "method": {"name": "r²SCAN", "program": "dft", "known_error": "In our tests its isomer shifts missed 26 measured ones by 1.3 mm/s on average, of a range of 14."}, "notes": ["The parameters are for atoms at rest. Velocities are for the γ ray of 21.54 keV. They are calculated without the U, on the structure and in the magnetic order that r²SCAN+U gave. The coupling is eQVzz, for the ground level's tabulated quadrupole moment Q of +903 mb (Stone, IAEA, INDC(NDS)-0833, 2021).", "The isomer shift is against EuF₃, from the density at the nucleus by a straight line that is fitted to the measured shifts of 26 sites. It spreads the shifts of Eu(II) about half as widely again as they are measured. For Eu(III) it has held only in oxides and a fluoride. Beside Cl and Br, r²SCAN left that ion partly divalent, and its shift 4 mm/s too low. We haven't compared this nucleus's calculated couplings with measured ones.", "Spin–orbit coupling is left out, which can move the gradients at and beside Eu and Np. In our tests it moved some heavy elements' by next to nothing, and Bi's in Bi₂Se₃ by over half.", "The gradients are those of the magnetic state, whose order, uneven filling of the orbitals or slight distortion can give a site a gradient or an asymmetry that the structure's symmetry forbids.", "The remaining notes are on the crystal's structure and ground state.", "r²SCAN can make the volume of a compound of divalent Eu 5% too small.", "The ground state's moments on neptunium are the spins alone, without the orbital moments that spin–orbit coupling brings. The real moments on neptunium, and their order, may be quite different, or they may vanish.", "r²SCAN puts europium's filled 4f states too high, so the real gap may be much wider than r²SCAN's.", "The ground state's two gaps alone don't show whether spin–orbit coupling has inverted the bands.", "With spin–orbit coupling a gap in r²SCAN+U is usually too narrow, unless the bands are inverted, so it needn't be nearer the real one than the gap without.", "r²SCAN+U can choose the wrong magnetic order, or give one to a crystal that really has none."], "caution": "The crystal's structure or ground state is in some doubt; see the notes after the results.", "values": {"sites": {"Eu": {"isomer_shift_mm_per_s": -10.6, "quadrupole_coupling_mm_per_s": -18.12, "Vzz_1e21_V_per_m2": -14.4, "asymmetry": 0.69, "Vzz_axis": "at 66° to its shortest bond (to O)"}}}, "structure": {"cell": {"a": 6.144, "b": 8.565, "c": 5.947}, "sites": [["Eu", "4c", 0.0513, 0.25, 0.4826], ["Np", "4a", 0, 0, 0], ["O", "4c", 0.4467, 0.25, 0.6232], ["O", "8d", 0.1994, 0.5668, 0.6975]], "relaxed_in": "r²SCAN+U (U = 1 eV on Np)", "starting_structure": "a calculated one from the Materials Project"}, "ground_state": {"method": "r²SCAN+U", "program": "dft", "energy_above_hull_meV_per_atom": 22, "magnetic_order": "ferromagnetic"}, "notes_on_the_results": {"notes": ["No hyperfine field is given, since in our tests at Eu and Gd its contact part was 3 to 8 times the whole measured field.", "The remaining notes are on the crystal's structure and ground state.", "The electrons with a U may settle in several states, and this is the lowest that a search found in this cell."]}, "run_times": {"this_property": ["r²SCAN single point (20 atoms, 36 k-points, spin-polarised): 2.6 min on 4 vCPUs (Intel Xeon).", "r²SCAN single point (20 atoms, 144 k-points, spin-polarised): 93 s on 16 vCPUs (Intel Xeon).", "r²SCAN single point with electric field gradients (20 atoms, 144 k-points, spin-polarised): 86 s on 16 vCPUs (Intel Xeon).", "Together these used 58 vCPU-minutes."]}}